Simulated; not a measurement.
{"formula": "Ba2SrO3", "space_group": "Immm", "property": "point defect", "of": {"defect": "Dy on Sr's site"}, "method": {"name": "r²SCAN supercell at one k-point, searched from several starting structures in PBEsol, corrected for its size, and set against HSE06's band edges, with the 4f electrons of Dy held in the core, as many as Dy³⁺ has", "program": "VASP 6.6.1, with our DFT code for the band edges and the permittivity, and pydefect 0.10.1 for the correction", "known_error": "This sort of defect wasn't checked systematically, but donors' levels deeper than 0.1 eV were 0.4 eV from measured ones on average, and anion vacancies' 0.6 eV; any level at which the 4f shell of Dy gains or loses an electron is missing, and so is any charge that needs one; formation energies were 0.5 eV off for Schottky and Frenkel pairs, nearly all in halides, and a like calculation of neutral oxygen vacancies was 0.8 eV off."}, "notes": ["Charges from +1 to −1 were calculated, in a supercell of 54 atoms whose images lie 11.4 Å apart. There, at one mean-value k-point, away from Γ, VASP relaxed ten defect structures with PBEsol, and then, with r²SCAN, the best at each charge that the defect held. A relaxation stops, often at its first step in the second functional, once it is predicted to gain under 4 meV more in the first or 8 meV in the second, and that gain is counted. One that runs out of steps may have up to 50 meV left. The size correction (after Kumagai and Oba) uses a static permittivity of 35 to 44 by axis.", "The remaining notes are on the crystal's structure and ground state.", "The gap in r²SCAN is typically 20 to 30% too narrow, by our tests."], "caution": "Some of these results are doubtful; see the notes after them.", "structure": {"cell": {"a": 3.813, "b": 5.417, "c": 11.556}, "sites": [["Ba", "4i", 0, 0, 0.3346], ["Sr", "2a", 0, 0, 0], ["O", "2d", 0.5, 0, 0.5], ["O", "4j", 0.5, 0, 0.154]], "relaxed_in": "r²SCAN", "starting_structure": "a calculated one from the Alexandria database"}, "values": {"host_band_gap_eV": 3.54, "stable_charges": [1, 0], "further_charges_may_be_stable": true, "transition_levels": [{"charges": "+1/0", "above_valence_band_eV": 3.54, "below_conduction_band_eV": 0.0, "kind": "shallow donor"}], "formation_energy_with_fermi_level_at_valence_band_top_eV": {"+1": -3.1, "0": 0.43}, "formation_energy_with_fermi_level_in_mid_gap_eV": -1.33, "growth_for_these_energies": {"favours_the_defect": "most", "chemical_potentials_from_elements_at_0_K_eV": {"Dy": -1.7, "Sr": -0.49}, "in_equilibrium_with": ["the phases into which the crystal would decompose, in its place", "solid BaO from the Materials Project", "solid SrO from the Materials Project", "solid Ba₂O from our own calculations", "solid BaDy₂O₄ from the Materials Project"]}}, "ground_state": {"method": "r²SCAN", "program": "our DFT code", "energy_above_hull_meV_per_atom": 21, "magnetic_order": "none"}, "notes_on_the_results": {"notes": ["Aligned by the mean electrostatic potential, HSE06's valence-band top lies 0.74 eV below r²SCAN's, and its conduction-band bottom 0.31 eV above r²SCAN's, whose gap is 2.50 eV with the supercell's settings. Unless it is said below, a deep level stays put while those edges move, so its depth changes by that edge's shift.", "The level (+1/0) is shallow: no deeper state of its electron was found by a search that began in PBEsol, and a hydrogen-like model with a calculated band mass of 0.49 free-electron masses binds it by under 0.01 eV.", "At a charge of +1, it has 6 O at 2.37 Å, where Sr had 6 O at 2.61 to 2.71 Å.", "These energies put the crystal 21 meV per atom above its competing phases of other formulas, which is within the functional's error, so it is taken as level with them, which narrows the chemical potentials' range or fixes them.", "The 4f electrons of Dy are held in the core, so any band edge, level or trapping that they would bring is left out. At a charge of −1 the extra electrons spread widely from each of the search's usual starting structures that settled in PBEsol, whose conduction band lies too low. So four distorted starting structures were relaxed again at a k-point where that band lies 0.24 eV higher. None gave a settled structure with those electrons localised in the gap. A DX centre isn't ruled out.", "O₂ is taken as no richer than at 1000 K and 1 bar, and all else is at 0 K. With the Fermi level less than 3.10 eV above the valence-band top its energy is below zero, so it would form until it had pushed the Fermi level back.", "Only the nearest neighbours are listed, so longer bonds may be left out. HSE06 often makes so wide a gap too narrow, by a few tenths of an eV or, in the widest, by over 2 eV, so levels may lie further from one edge or both than is given, and one just inside the true gap may be missed. The edges' error also passes into the formation energies of charged states, and of those with a shallow or localised carrier.", "Another form of this crystal is 2 meV per atom lower, so this one may be unstable to a distortion that this supercell can't hold."]}, "run_times": {"this_property": ["Our DFT code, r²SCAN single point (6 atoms, 72 k-points): 7 s on 4 vCPUs (AMD EPYC).", "Our DFT code, HSE06 single point (6 atoms, 72 k-points): 13 s on 16 vCPUs (AMD EPYC).", "Our DFT code, r²SCAN single point with band energies (6 atoms, 144 k-points, bands at 4 k-points): 7 s on 4 vCPUs (AMD EPYC).", "Our DFT code, r²SCAN DFPT Γ-point phonons, permittivity and Born charges with their ground state (6 atoms, 128 k-points, further k-points of its own for the field's response): 13 s on 16 vCPUs (AMD EPYC).", "pydefect, finite-size charge corrections, 9 runs: 2 s each on 4 vCPUs (AMD EPYC), summing to 18 s.", "Its runs, timed or not, include those on the perfect crystal, and any on an element, but not those behind its hull of competing phases."]}}